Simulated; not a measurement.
{"formula": "MgNi4Ag", "space_group": "F-43m", "property": "orbital make-up of the electronic states", "method": {"name": "r²SCAN, with Löwdin's projections of the states", "program": "our DFT code", "known_error": "In our tests on 61 crystals, our DFT code and VASP agreed within 0.05 eV on a centre and 1 point on a share nine times in ten, but another choice of orbitals often changes a share by 10 to 60% of itself, and typically moves a centre by 0.1 eV, or by 0.3 for an early metal's d and 0.7 for a metal's p."}, "notes": ["Our DFT code projects the states on free atoms' orbitals, made orthogonal by Löwdin's method, and our own script averages over energy, so counts and shares are approximate.", "A shell's centre is the mean energy of the middle 80% of its filled states, over all its element's atoms, and its marks are the means around their 10% and 90% points. Its count includes its share of the bonds, so a formally empty shell has one too.", "Energies are from the Fermi level, and states are counted down to −12 eV. A shell may have gaps between its marks, so its centre is a mean and needn't be a level. Weight in a distant band can pull a mark far out, and the centre too.", "Densities of states are of both spins, and are converged to about 5%, except beside narrow peaks and in dips. Those at the Fermi level are averaged over about 0.1 eV, so beside a steep edge they take in its tail.", "The rest of the states lies in shells that aren't named, such as most elements' outer s, or in no orbital, as between the atoms. Most metals' empty p shells aren't projected on, so their neighbours' counts and shares take in part of that weight."], "caution": "The crystal's structure or ground state is in some doubt; see the notes after the results.", "values": {"filled_shells": {"Ni 3d": {"electrons_per_atom": 8.9, "centre_eV": -1.79, "lower_mark_eV": -3.6, "upper_mark_eV": -0.5}, "Ag 4d": {"electrons_per_atom": 9.8, "centre_eV": -5.01, "lower_mark_eV": -5.6, "upper_mark_eV": -2.9}}, "states_at_the_fermi_level_per_eV_per_atom": 0.62, "mean_states_per_eV_per_atom_in_ranges_from_the_fermi_level": {"−1.5 to 0 eV": 1.98, "−0.3 to 0 eV": 0.99, "0 to 0.3 eV": 0.64, "0 to 1.5 eV": 0.48}, "shares_at_the_fermi_level_percent": {"Ni 3d": 80, "Ag 4d": 1, "the rest": 19}, "states_at_the_fermi_level_per_eV_per_atom_of_its_element": {"Ni 3d": 0.75, "Ag 4d": 0.044}}, "structure": {"cell": {"a": 6.733}, "sites": [["Mg", "4a", 0, 0, 0], ["Ni", "16e", 0.6251, 0.6251, 0.6251], ["Ag", "4c", 0.25, 0.25, 0.25]], "relaxed_in": "r²SCAN", "starting_structure": "a calculated one from the Alexandria database"}, "ground_state": {"method": "r²SCAN", "program": "our DFT code", "energy_above_hull_meV_per_atom": 77, "magnetic_order": "ferromagnetic"}, "repeats": [{"of": "the analysis of the shells", "report": ["Our own script projected VASP's r²SCAN states of our DFT code's structure on free atoms' orbitals, made orthogonal by Löwdin's method, so counts and shares are approximate.", "Filled states per atom, of the shells that this analysis covers, with their centre, and in brackets their mean energies around the 10% and the 90% mark: Ni 3d, 8.9 electrons at −1.79 eV (−3.58 to −0.49); Ag 4d, 9.8 electrons at −5.00 eV (−5.65 to −2.89).", "Energies are from the Fermi level, and states are counted down to −12 eV. A shell may have gaps between its marks, and a little weight in a distant band can pull either one far out."]}, {"of": "the analysis of the Fermi level", "report": ["Our own script projected VASP's r²SCAN states of our DFT code's structure on free atoms' orbitals, made orthogonal by Löwdin's method, so counts and shares are approximate.", "States at the Fermi level, per eV and per atom of each element: Ni 3d 0.765 and Ag 4d 0.045. So the states there are 80% Ni 3d, 1% Ag 4d and 19% in other orbitals.", "All the states, of both spins, per eV and atom: 0.636 at the Fermi level. Below it they average 0.970 over 0.3 eV and 1.977 over 1.5 eV, and above it 0.642 and 0.487.", "Within 1.5 eV of the Fermi level, and averaged over about 0.1 eV, that density is highest (3.52) at −0.95 eV, and stays above half of that from −1.48 to −0.43 eV. It is lowest (0.34) at +1.45 eV."]}], "notes_on_the_results": {"notes": ["Within 1.5 eV of the Fermi level the density of states, per eV and atom and averaged over about 0.1 eV, is highest (3.49) at −0.95 eV. It stays above half of that from −1.48 to −0.43 eV. Within 1.5 eV of the Fermi level it is lowest (0.34) at +1.45 eV.", "The remaining notes are on the crystal's structure and ground state.", "DFT often gives a metal weak moments that the real one lacks, so this one's may not be real."]}, "run_times": {"this_property": ["Our DFT code, r²SCAN single point with density of states (6 atoms, 9×9×9 k-mesh, 17×17×17 k-mesh for the density of states, spin-polarised): 69 s on 4 vCPUs (AMD EPYC)."]}}